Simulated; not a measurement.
{"formula": "MgTi3O6", "space_group": "R-3", "property": "altermagnetism and spin splitting", "method": {"name": "r²SCAN+U (U = 1.4 eV on Ti)", "program": "dft", "known_error": "Its classing of a given order agreed with a second analysis for all 137 antiferromagnets in our tests, so it is as sure as the calculated order and structure."}, "notes": ["The remaining notes are on the crystal's structure and ground state.", "r²SCAN+U can choose the wrong magnetic order, or give one to a crystal that really has none.", "A U can give moments to a compound with one d electron that really has none, as it does the metal SrVO₃, and VO₂, whose ions really pair."], "values": {"is_altermagnet": false, "largest_spin_moment_within_a_sphere_μB": 0.45}, "structure": {"cell": {"a": 5.225, "c": 13.781}, "sites": [["Mg", "3a", 0, 0, 0], ["Ti", "3b", 0, 0, 0.5], ["Ti", "6c", 0, 0, 0.3106], ["O", "18f", -0.003, 0.303, 0.4094]], "relaxed_in": "r²SCAN+U (U = 1.4 eV on Ti)", "starting_structure": "a calculated one from the Alexandria database"}, "ground_state": {"method": "r²SCAN+U", "program": "dft", "energy_above_hull_meV_per_atom": 79, "magnetic_order": "antiferromagnetic"}, "notes_on_the_results": {"notes": ["In the calculated order, spins are parallel out to 3.08 Å, and opposed in all of the Ti2–Ti2 pairs at 4.98 Å and in 1/7 at 5.22 Å. An element's sites are numbered as they come in the structure. The real crystal's pattern can be another.", "It isn't an altermagnet, since a translation takes one spin's atoms to the other's, which makes the two spins' bands the same at every k-point. None of the orders that were searched is one.", "The remaining notes are on the crystal's structure and ground state.", "Another structure of this formula, one from the Materials Project in space group Cm, lies 30 meV per atom below the crystal."]}}